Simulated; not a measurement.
{"formula": "WRuPt4", "space_group": "C2/m", "property": "magnetic ground state among collinear orders", "method": {"name": "r²SCAN", "program": "dft", "known_error": "On metals with no moment on V to Ni or in an f shell in our tests, it told rightly whether a magnet has a net moment or is an antiferromagnet in 4 of 7, gave moments to 7 of 18 that have no magnetic order, and made weak magnets' moments several times too large. Its competing phases and elements may have used any of our builds. Put on one zero, their energies agreed within 0.13 meV per atom in nine of ten, but about one magnetic run in fifty ended in another state."}, "notes": ["The moments are spins alone, and a site's is that within a sphere whose radius is about 0.4 of its atom's shortest bond.", "A label such as Pt1 counts that element's sites, in the structure's order.", "The polarisation is averaged over about 0.1 eV."], "caution": "Some of these results are doubtful; see the notes after them.", "structure": {"cell": {"a": 4.798, "b": 8.28, "c": 4.791, "beta": 109.91}, "sites": [["W", "2a", 0, 0, 0], ["Ru", "2d", 0, 0.5, 0.5], ["Pt", "4g", 0, 0.3364, 0], ["Pt", "4h", 0, 0.1626, 0.5]], "relaxed_in": "r²SCAN", "starting_structure": "a calculated one from the Alexandria database"}, "values": {"magnetic_order": "ferromagnetic", "kind_of_order_is_decided_in_this_method": false, "net_moment_μB_per_formula_unit": 0.79, "magnetisation_T": 0.1, "site_moments_μB": {"Ru": 0.61, "Pt1": 0.05, "Pt2": 0.07}, "spin_polarisation_at_fermi_level_percent": 28, "list_of_orders": [{"order": "parallel spins", "energy_meV_per_magnetic_atom": 0}, {"order": "spins opposed in half of the Ru–Ru pairs at 4.79 Å (0.4 μB on Ru)", "energy_meV_per_magnetic_atom": 2.1}, {"order": "no moments", "energy_meV_per_magnetic_atom": 4.3}]}, "ground_state": {"method": "r²SCAN", "program": "dft", "energy_above_hull_meV_per_atom": 39}, "notes_on_the_results": {"notes": ["By their coarse meshes of k-points, the list's energies can be several meV off.", "The magnetic order is undecided, since the lowest states are too close to rank with confidence. One of them has opposed spins and no net moment, and the values are for another. DFT often gives a metal weak moments that the real one lacks, so this one's may not be real.", "This is the lowest state found from eight collinear starts. The list's distances and energies, per Ru, are from rougher runs with fewer k-points, on the structure relaxed from parallel spins. With the two compared states relaxed and with the full k-points, the best other state lies 2.9 meV per Ru higher.", "Its bands and formation energy have no values with spin–orbit coupling, since the run with it ended with other moments than the run without, which may or may not be the coupling's doing.", "The sizes of their spin moments in μB with the coupling, and in brackets without it, are: Ru 0.00 (0.61), net 0.00 (0.79) per formula unit.", "The ground state leaves out spin–orbit coupling, which is strong on Ru, and can change or remove the moments, and with them the order and any gap."]}}